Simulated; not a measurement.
{"formula": "Ni(NO3)2", "space_group": "R-3", "property": "magnetic ground state among collinear orders", "method": {"name": "r²SCAN+U (U = 2.4 eV on Ni)", "program": "dft", "known_error": "On oxides and halides with a U in our tests, it told rightly whether a magnet has a net moment or is an antiferromagnet in 158 of 184, missed measured ordered moments by 0.3 μB on average, and gave an order to 10 of 11 that really have none. Its competing phases and elements may have used one too. Put on one zero, their energies agreed within 0.13 meV per atom in nine of ten, but about one magnetic run in fifty ended in another state."}, "notes": ["The moments are spins alone, and a site's is that within a sphere whose radius is about 0.4 of its atom's shortest bond.", "A label such as Ni1 counts that element's sites, in the structure's order.", "In our tests on oxides of divalent Mn or Ni, the gap in r²SCAN with a U was mostly too narrow, by up to 1.8 eV."], "caution": "Some of these results are doubtful; see the notes after them.", "values": {"magnetic_order": "ferromagnetic", "kind_of_order_is_decided_in_this_method": false, "net_moment_μB_per_formula_unit": 2.0, "magnetisation_T": 0.24, "site_moments_μB": {"Ni1": 1.73, "Ni2": 1.72}, "list_of_orders": [{"order": "parallel spins", "energy_meV_per_magnetic_atom": 0}, {"order": "spins opposed in half of the Ni1–Ni2 pairs at 5.18 Å", "energy_meV_per_magnetic_atom": 0.2}, {"order": "spins opposed in 1/3 of the Ni1–Ni2 pairs at 5.18 Å", "energy_meV_per_magnetic_atom": 0.4}, {"order": "spins opposed in 2/3 of the Ni1–Ni2 pairs at 5.18 Å", "energy_meV_per_magnetic_atom": 0.6}, {"order": "spins opposed in all of the Ni1–Ni2 pairs at 5.18 Å", "energy_meV_per_magnetic_atom": 0.8}]}, "structure": {"cell": {"a": 10.371, "c": 12.689}, "sites": [["Ni", "3a", 0, 0, 0], ["Ni", "9e", 0.5, 0, 0], ["N", "6c", 0, 0, 0.3334], ["N", "18f", 0.0449, 0.2758, 0.1162], ["O", "18f", 0.0109, 0.6368, 0.6207], ["O", "18f", 0.0063, 0.883, 0.6666], ["O", "18f", 0.0331, 0.6037, 0.1425], ["O", "18f", 0.068, 0.1686, 0.1125]], "relaxed_in": "r²SCAN+U (U = 2.4 eV on Ni)", "starting_structure": "a calculated one from the Open Quantum Materials Database"}, "ground_state": {"method": "r²SCAN+U", "program": "dft", "energy_above_hull_meV_per_atom": 0}, "notes_on_the_results": {"notes": ["By their coarse meshes of k-points, the list's energies can be several meV off.", "The lowest orders that were compared lie within 1 meV per magnetic atom of each other, so in this method the crystal would order only below about 10 K, if at all, unless other pairs of spins couple more strongly.", "The magnetic order is undecided, since the lowest states are too close to rank with confidence. One of them has opposed spins and no net moment, and the values are for another.", "This is the lowest state found from nine collinear starts. The list's distances and energies, per Ni, are from rougher runs with fewer k-points, on the structure relaxed from parallel spins. With the full k-points, and relaxed only where that promised a gain, the best other state lies 0.2 meV per Ni higher. The gap depends on the order: in r²SCAN+U and on the same k-points, another state, with opposed spins and no net moment, has a gap that is 0.15 eV wider. The list leaves out the state without moments, which lies at +2584."]}}